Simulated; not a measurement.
{"material": "amorphous Zr₈₃Hf₁₇ oxide", "family": "amorphous high-κ oxides", "design": {"base": "Zr", "second": "Hf", "second_percent": 17, "third": null, "third_percent": 0, "fourth": null, "fourth_percent": 0, "nitrogen": 0}, "nominal_atomic_percent": {"Hf": 5.67, "O": 66.67, "Zr": 27.67}, "method": "One cell of this glass, which learned potentials quenched from the melt and DFT then relaxed. One cell's values scatter about the glass's. Springs kept the hot anions from pairing. So fast a quench leaves more disorder than a real glass has, and the composition may really crystallise or unmix. VASP then calculated the cells in r²SCAN+rVV10 at one k-point, without spin. A cell counts as relaxed if no force is over 0.15 eV/Å. A learned potential proposes how the ions follow a strain or a field, and directions in which it slides are pinned. That can leave one cell's modulus a fifth too high. The moduli are Voigt's averages, an upper bound. Neighbours are counted within 1.32 times the cation's usual distance to its three nearest anions, and their means are over the cations. The mean bond length averages each kind of bond's median. The formation energy is from the elements' crystals and molecules, whose runs had their own cutoff and k-meshes, with no correction. The electrons' responses are plain r²SCAN's. The spectrum is of independent electrons on a finer mesh, with the empty bands raised by HSE06's shift. Tauc's line is fitted where α is 30,000 to 200,000 per cm, and no gap is given where it ends well below the cells' lowest transitions. The index is at 633 nm, from ε∞ in a finite field, with that spectrum's dispersion.", "check_against_measurements": {"summary": "Against measurements on dense films and bulk glasses of oxides and oxynitrides, this method's mean error, and its root-mean-square error in a change, were: density 1% low and 5% (45 cases); Young's modulus 18% low and 21% (29 cases); index 1% high and 3% (34 cases); dielectric constant κ 3% low and 37% (76 cases); Tauc gap 13% low and 23% (31 cases, and 1 with no value). Over amorphous materials of all sorts, they were 1% high and 2% for 50 bond lengths, and 1% high and 13% for 53 coordination numbers. No formation energy or thermal conductivity was compared.", "properties": {"density": {"bar": "met", "least_change_taken_as_resolved": "12%"}, "Young's modulus": {"bar": "missed, with an error in a change of 21% (23% among films), against a bar of 11% and 64% for predicting no change", "least_change_taken_as_resolved": "26%"}, "refractive index": {"bar": "missed, with an error in a change of 4.1% among films, against a bar of 3.5% and 19% for predicting no change", "least_change_taken_as_resolved": "7%"}, "dielectric constant κ": {"bar": "missed, with an error in a change of 37% (45% among films), against a bar of 15% and 90% for predicting no change", "least_change_taken_as_resolved": "57%"}, "Tauc gap": {"bar": "missed, with an error in a change of 23%, against a bar of 9% and 39% for predicting no change", "least_change_taken_as_resolved": "26%"}, "mean bond length": {"bar": "missed, with an error in a change of 2.7% among films, against a bar of 2% and 22% for predicting no change", "least_change_taken_as_resolved": "4%"}, "mean coordination number": {"bar": "missed, with an error in a change of 13% (15% among films), against a bar of 10% and 69% for predicting no change", "least_change_taken_as_resolved": "17%"}}}, "known_limit": "In the comparison with measurements, five of nine films with much La or Zr had a calculated κ of 1.6 to 1.8 times the measured one, though two of LaLuO₃ had a third too little. So a rise in κ that comes from adding either may not be real.", "atoms_in_the_cell": {"Hf": 6, "O": 68, "Zr": 28}, "density_g_per_cm3": 6.025, "youngs_modulus_gpa": 140.292, "mean_coordination": 6.324, "mean_bond_length_angstrom": 2.122, "formation_energy_ev_per_atom": -3.669, "bulk_modulus_gpa": 120.267, "shear_modulus_gpa": 53.728, "failures": [], "structure_from_the_learned_potential": {"cubic_cell_side_angstrom": 10.897, "positions_angstrom": {"Hf": [[2.652, 4.528, 2.381], [0.068, 5.657, 4.98], [5.531, 10.887, 7.543], [3.117, 0.014, 10.151], [5.241, 6.798, 3.698], [0.745, 8.785, 9.97]], "O": [[3.278, 1.897, 9.896], [10.477, 8.744, 0.632], [1.848, 8.44, 2.252], [3.753, 4.647, 9.712], [1.321, 9.694, 6.121], [0.043, 3.658, 4.826], [7.391, 2.714, 5.342], [2.641, 7.656, 5.467], [7.049, 1.213, 0.586], [1.074, 5.863, 3.201], [2.049, 10.137, 8.566], [10.073, 4.735, 6.815], [1.622, 5.383, 6.261], [9.529, 1.351, 3.986], [2.922, 3.435, 7.009], [1.25, 0.016, 3.506], [9.934, 5.06, 1.607], [10.379, 8.615, 3.136], [3.16, 6.05, 0.829], [7.167, 5.293, 0.73], [5.871, 3.399, 10.102], [4.228, 10.107, 0.896], [7.51, 6.08, 6.833], [7.147, 7.518, 3.828], [6.356, 5.048, 3.711], [9.265, 5.411, 9.784], [6.117, 6.613, 9.624], [0.398, 1.989, 8.225], [9.033, 10.558, 1.738], [7.302, 8.644, 7.233], [10.156, 7.271, 6.269], [8.316, 3.409, 8.251], [10.45, 10.135, 8.997], [3.621, 5.584, 3.944], [3.561, 6.624, 7.904], [6.089, 2.17, 7.851], [1.424, 10.447, 0.247], [0.66, 6.638, 10.826], [9.166, 6.094, 4.183], [7.335, 0.28, 8.946], [9.31, 0.055, 6.855], [6.189, 0.0, 5.611], [8.639, 7.23, 1.569], [6.474, 9.665, 2.135], [2.383, 2.955, 3.658], [7.525, 8.946, 10.348], [4.239, 8.679, 3.385], [1.431, 3.944, 0.909], [5.162, 6.758, 5.721], [0.854, 4.743, 8.963], [5.288, 4.775, 7.458], [10.812, 1.574, 1.835], [4.657, 8.981, 7.428], [1.132, 7.457, 8.381], [8.353, 9.552, 4.688], [4.61, 3.928, 1.913], [2.814, 8.214, 10.256], [4.568, 1.484, 3.503], [5.273, 6.956, 1.623], [4.992, 10.557, 9.492], [1.306, 1.591, 5.788], [7.041, 1.017, 3.364], [7.858, 3.367, 2.601], [3.925, 1.075, 7.218], [9.315, 7.757, 9.024], [3.592, 10.62, 4.896], [9.147, 2.667, 0.014], [4.736, 3.405, 5.22]], "Zr": [[5.37, 10.575, 3.714], [0.208, 10.312, 1.86], [3.613, 8.148, 1.294], [7.966, 6.843, 10.478], [10.871, 7.016, 1.842], [8.295, 7.571, 5.626], [0.457, 0.198, 7.358], [0.806, 3.433, 6.943], [10.596, 4.132, 10.846], [2.263, 9.22, 4.267], [8.564, 9.619, 8.535], [4.307, 2.992, 8.572], [7.455, 2.304, 9.637], [3.648, 5.278, 6.022], [8.05, 5.391, 2.595], [5.166, 5.059, 0.332], [6.283, 10.338, 0.186], [2.377, 6.073, 9.721], [3.408, 1.813, 5.318], [8.169, 0.71, 5.231], [0.569, 1.998, 3.754], [2.663, 8.466, 7.281], [6.016, 2.977, 3.615], [10.349, 6.173, 8.167], [5.705, 7.068, 7.666], [8.689, 1.669, 1.888], [8.328, 8.937, 2.743], [7.098, 3.974, 6.869]]}}, "structure_relaxed_by_dft": {"cubic_cell_side_angstrom": 10.911, "positions_angstrom": {"Hf": [[2.659, 4.54, 2.393], [0.058, 5.653, 4.991], [5.549, 10.899, 7.561], [3.124, 0.007, 10.17], [5.251, 6.807, 3.709], [0.752, 8.791, 9.995]], "O": [[3.304, 1.891, 9.901], [10.475, 8.766, 0.63], [1.85, 8.448, 2.254], [3.751, 4.647, 9.73], [1.322, 9.705, 6.128], [0.043, 3.653, 4.841], [7.391, 2.702, 5.356], [2.642, 7.661, 5.477], [7.051, 1.214, 0.58], [1.075, 5.856, 3.205], [2.061, 10.152, 8.576], [10.087, 4.74, 6.82], [1.621, 5.39, 6.252], [9.527, 1.383, 3.984], [2.924, 3.438, 7.021], [1.231, 0.002, 3.521], [9.95, 5.058, 1.604], [10.389, 8.628, 3.132], [3.178, 6.056, 0.837], [7.175, 5.309, 0.738], [5.877, 3.41, 10.121], [4.231, 10.125, 0.901], [7.522, 6.095, 6.837], [7.139, 7.557, 3.852], [6.386, 5.065, 3.726], [9.297, 5.42, 9.814], [6.132, 6.614, 9.631], [0.368, 1.998, 8.232], [9.045, 10.57, 1.747], [7.312, 8.662, 7.239], [10.17, 7.262, 6.273], [8.304, 3.454, 8.274], [10.473, 10.115, 8.985], [3.633, 5.593, 3.947], [3.564, 6.638, 7.916], [6.096, 2.164, 7.876], [1.425, 10.461, 0.243], [0.681, 6.673, 10.856], [9.194, 6.141, 4.154], [7.341, 0.28, 8.954], [9.325, 0.062, 6.861], [6.201, 10.894, 5.626], [8.652, 7.239, 1.567], [6.479, 9.682, 2.135], [2.374, 2.959, 3.649], [7.543, 8.958, 10.371], [4.24, 8.679, 3.39], [1.436, 3.961, 0.915], [5.166, 6.759, 5.731], [0.86, 4.762, 8.978], [5.294, 4.789, 7.477], [10.829, 1.577, 1.839], [4.664, 8.989, 7.429], [1.127, 7.468, 8.391], [8.379, 9.567, 4.684], [4.623, 3.939, 1.926], [2.827, 8.229, 10.273], [4.577, 1.503, 3.524], [5.291, 6.968, 1.635], [4.989, 10.533, 9.497], [1.318, 1.598, 5.803], [7.044, 1.01, 3.372], [7.858, 3.359, 2.596], [3.948, 1.074, 7.21], [9.314, 7.762, 9.03], [3.595, 10.635, 4.891], [9.158, 2.657, 0.014], [4.742, 3.43, 5.237]], "Zr": [[5.378, 10.591, 3.728], [0.207, 10.329, 1.852], [3.63, 8.159, 1.303], [7.978, 6.858, 10.489], [10.89, 7.027, 1.851], [8.308, 7.587, 5.622], [0.46, 0.198, 7.369], [0.814, 3.438, 6.954], [10.615, 4.117, 10.856], [2.263, 9.23, 4.273], [8.572, 9.63, 8.545], [4.311, 3.005, 8.584], [7.461, 2.308, 9.649], [3.648, 5.292, 6.03], [8.079, 5.374, 2.584], [5.176, 5.064, 0.33], [6.286, 10.349, 0.185], [2.384, 6.084, 9.738], [3.416, 1.823, 5.329], [8.181, 0.706, 5.234], [0.565, 1.989, 3.761], [2.664, 8.482, 7.295], [6.022, 2.994, 3.621], [10.355, 6.18, 8.179], [5.707, 7.082, 7.674], [8.695, 1.663, 1.884], [8.333, 8.944, 2.739], [7.097, 3.988, 6.871]]}}, "run_times": ["melt and quench on the learned potential PET-MAD-S 1.6 (with VASP's single points, to correct its pressure), 6 runs (99 to 102 atoms): 4,863 to 7,827 s each on 4 vCPUs (AMD EPYC).", "r²SCAN+rVV10 relaxation in VASP, 6 runs (99 to 102 atoms): 268 to 1,756 s each on 16 vCPUs (AMD EPYC, Intel Xeon).", "r²SCAN response to a field in VASP, 4 runs (99 to 102 atoms): 1,008 to 2,651 s each on 16 vCPUs (AMD EPYC, Intel Xeon).", "r²SCAN+rVV10 force constants in VASP, 4 runs (99 to 102 atoms): 640 to 883 s each on 16 vCPUs (AMD EPYC).", "r²SCAN+rVV10 elastic constants in VASP, 6 runs (99 to 102 atoms): 757 to 1,436 s each on 16 vCPUs (AMD EPYC, Intel Xeon).", "HSE06 levels in VASP, 4 runs (99 to 102 atoms): 168 to 373 s each on 16 vCPUs (AMD EPYC, Intel Xeon).", "r²SCAN optical spectrum in VASP, 4 runs (99 to 102 atoms): 708 to 1,038 s each on 16 vCPUs (AMD EPYC)."]}